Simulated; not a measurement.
{"material": "Nb on InGaAs₂(001)", "family": "semiconductors under one contact", "design": {"semiconductor": "InGaAs2", "face": "(001)", "contact": "Nb"}, "name": "Nb on InGaAs₂(001)", "semiconductor": "InGaAs2", "semiconductor_face": "(001)", "contact": "Nb", "contact_structure": "bcc", "contact_space_group": "Im-3m", "spin": "none, so any magnetic order is left out", "terminating_element": null, "segregated_element": null, "method": "Periodic cells of alternating semiconductor and contact, each with two interfaces and its own orientation of the contact, which takes the strain. The learned potential PET-MAD chose each cell's endings and arrangement. Our DFT code then relaxed all but the semiconductor's middle in r²SCAN (PAW, 480 eV). A barrier joins r²SCAN's Fermi level to the bulk's HSE06 band edges through the electrostatic potential in that middle, with spin–orbit coupling in the valence edge. It and the interface energy are means of the cell's two interfaces. The interface energy is against the bulk semiconductor and the strained contact, whose strain energy is the learned potential's, at the chemical potentials given, which are in the middle of any range that is left free, and against the pure element for any added atoms. That with no reservoir has each cell at the potentials that favour it least, of those that the two crystals allow with the difference between the two mixed elements held as given. A relaxation has settled once its forces are under 0.12 eV/Å and the next step promises under 0.03 eV, or once they are under 0.35 eV/Å and two steps have gained under 0.03 eV.", "check_against_measurements": {"summary": "The calculated electron barriers were compared with 84 published values, for cleanly laid metals and a few silicides on 16 semiconductors, and their difference between two semiconductors under one contact was 0.42 eV off (root mean square), or 0.38 eV without two partly finished cases. Diamond, SiC, GaN and ZnO were then set aside, as their barriers had been 0.6 to 1.2 eV off in separate checks of changing the contact, and on the other eleven it was 0.30 eV off, against 0.58 eV for predicting none, with barriers that were 0.16 eV too low on average, and nearly 0.4 eV on ZnS, ZnTe and CdTe. The difference between two contacts on one III–V crystal was worse than predicting none, and so was that between two nitrides or other such compounds on Si or Ge. On Ge, counting a later comparison, six of the seven contacts that were calculated under 0.35 eV measure 0.49 to 0.60. The ordered alloys, InAs, GaSb, AlSb, AlP, BP, BAs, BeTe, CdSe, the polar faces of CdS, compound contacts on any of these but Si and Ge, hole barriers, interface energies and the effect of changing the face are unchecked.", "properties": {"electron barrier": {"bar": "missed, with an error in a change of 0.42 eV, against a bar of 0.40 and 1.50 for predicting no change, once two partly finished cases are counted", "least_change_taken_as_resolved": "0.45 eV"}}, "failed": {"a barrier's change between two contacts on one III–V crystal": "an error in a change of 0.22 eV, against a bar of 0.40 and 0.17 for predicting no change", "a barrier's change between two nitrides or other such compounds on Si or Ge": "an error in a change of 0.36 eV, against a bar of 0.40 and 0.26 for predicting no change"}}, "notes": ["arsenic's chemical potential is against its layers as r²SCAN relaxed them, which lie much further apart than in grey arsenic", "every interface is clean and at 0 K; the search lets the outer 3 to 4 Å of each crystal mix, which for a reactive metal can take up most or all of the contact, as that may be only 11 Å thick", "the search is short and can miss the lowest arrangement, and the barriers have no image lowering or band bending", "the k-mesh is shifted to leave out the zone's centre, so states at a band's very edge aren't sampled; a negative barrier means that the Fermi level lies in the band, and its size is rough", "VASP supplied the band edges' small steps from the k-mesh to the true extrema, and the spin–orbit shift", "the two mixed elements' chemical potentials differ as the energies of formation of InAs and GaAs do, or as nearly as the contact allows", "InGaAs₂ is an ordered crystal, which stands for the alloy with equal parts"], "caution": "Some of these results are doubtful; see the notes after them.", "electron_barrier_eV": -0.02, "hole_barrier_eV": 0.54, "hse06_band_gap_eV": 0.52, "interface_energy_J_per_m2": 0.12, "interface_energy_with_no_reservoir_J_per_m2": 0.27, "values_are": "means over the cells", "cells_without_a_result": 0, "barrier_standard_error_eV": 0.11, "barrier_standard_error_is": "from the difference between a cell's two interfaces", "chemical_potentials_against_the_elements_eV": {"In": -0.36, "Ga": -0.49, "As": -0.36, "Nb": 0.0}, "cells": [{"contact_face": "(100)", "contact_strains_percent": [-0.5, -0.5], "area_angstrom2": 86.3, "formula": "As42Ga17In20Nb64", "electron_barrier_eV": -0.04, "hole_barrier_eV": 0.56, "interface_energy_J_per_m2": 0.0, "rough_electron_barriers_at_the_semiconductors_upper_and_lower_faces_from_the_field_in_its_middle_eV": [0.02, -0.1], "depth_of_the_deepest_atom_whose_bonding_differs_from_the_bulks_angstrom": 4.4, "k_mesh": [4, 4, 1], "largest_force_eV_per_angstrom": 0.082, "relaxation_settled": true, "thickest_mixed_layer_angstrom": 0.7, "contact_atoms": 64, "contact_atoms_over_3.6_angstrom_from_the_semiconductors": 32, "structure_from_the_learned_potential": {"lattice_angstrom": [[4.154, 8.308, 0.0], [-8.308, 4.154, 0.0], [3.238, -2.857, 36.038]], "species": ["Nb", "Nb", "Nb", "Nb", "Nb", "Nb", "Nb", "Nb", "As", "Nb", "Nb", "Nb", "Nb", "Nb", "Nb", "Nb", "As", "As", "As", "As", "As", "As", "In", "In", "In", "In", "In", "As", "As", "As", "As", "As", "Ga", "Ga", "Ga", "Ga", "Ga", "As", "As", "As", "As", "As", "In", "In", "In", "In", "In", "As", "As", "As", "As", "As", "Ga", "Ga", "Ga", "Ga", "Ga", "As", "As", "As", "As", "As", "In", "In", "In", "In", "In", "As", "As", "As", "As", "As", "Ga", "Ga", "Ga", "Ga", "Ga", "As", "As", "As", "As", "As", "In", "In", "In", "In", "In", "Nb", "Ga", "As", "As", "As", "Ga", "As", "As", "Nb", "Nb", "Nb", "Nb", "Nb", "Nb", "Nb", "Nb", "Nb", "Nb", "Nb", "Nb", "Nb", "Nb", "Nb", "Nb", "Nb", "Nb", "Nb", "Nb", "Nb", "Nb", "Nb", "Nb", "Nb", "Nb", "Nb", "Nb", "Nb", "Nb", "Nb", "Nb", "Nb", "Nb", "Nb", "Nb", "Nb", "Nb", "Nb", "Nb", "Nb", "Nb", "Nb", "Nb", "Nb", "Nb", "Nb", "Nb"], "cartesian_positions_angstrom": [[1.169, 5.601, -15.107], [-6.041, 6.525, -15.104], [0.059, 8.645, -14.977], [-4.08, 10.719, -14.997], [-5.106, 3.446, -14.964], [-3.04, 7.584, -14.904], [-0.932, 1.441, -14.911], [-1.932, 4.454, -14.864], [0.36, 3.535, -13.844], [2.077, 7.546, -13.363], [-7.187, 4.594, -13.282], [-0.956, 6.495, -13.281], [-4.122, 5.524, -13.275], [-3.112, 2.388, -13.175], [-2.051, 9.673, -13.153], [-5.386, 8.541, -13.129], [-4.178, 10.743, -12.276], [-1.011, 1.232, -12.188], [0.055, 8.531, -12.116], [-3.139, 7.604, -12.098], [-5.176, 3.53, -12.082], [-2.054, 4.493, -11.988], [-6.215, 6.592, -10.809], [1.996, 5.565, -10.53], [-2.091, 10.068, -10.177], [-2.048, 2.368, -10.036], [-2.172, 6.217, -9.878], [0.201, 2.178, -8.755], [0.132, 6.242, -8.696], [-4.284, 10.336, -8.742], [-4.434, 6.23, -8.67], [-0.027, 10.401, -8.57], [-4.21, 4.2, -7.235], [-4.177, 8.318, -7.29], [0.01, 0.012, -7.403], [0.034, 4.17, -7.276], [0.07, 8.304, -7.242], [-6.286, 4.148, -5.927], [2.084, 4.162, -5.9], [2.142, 8.314, -5.938], [-2.076, 4.161, -5.945], [-2.066, 8.295, -5.95], [-2.077, 10.385, -4.323], [-6.231, 6.231, -4.323], [2.077, 6.231, -4.323], [-2.077, 2.077, -4.323], [-2.077, 6.231, -4.323], [-4.154, 2.077, -2.726], [-4.154, 6.231, -2.726], [-4.154, 10.385, -2.726], [0.0, 2.077, -2.726], [0.0, 6.231, -2.726], [-4.154, 4.154, -1.363], [-4.154, 8.308, -1.363], [0.0, 0.0, -1.363], [0.0, 4.154, -1.363], [0.0, 8.308, -1.363], [-6.231, 4.154, 0.0], [2.077, 4.154, 0.0], [2.077, 8.308, 0.0], [-2.077, 4.154, 0.0], [-2.077, 8.308, 0.0], [-2.077, 10.385, 1.597], [-6.231, 6.231, 1.597], [2.077, 6.231, 1.597], [-2.077, 2.077, 1.597], [-2.077, 6.231, 1.597], [-4.154, 2.077, 3.195], [-4.154, 6.231, 3.195], [-4.154, 10.385, 3.195], [0.0, 2.077, 3.195], [0.0, 6.231, 3.195], [-4.154, 4.154, 4.557], [-4.154, 8.308, 4.557], [0.0, 0.0, 4.557], [0.0, 4.154, 4.557], [0.0, 8.308, 4.557], [-6.244, 4.23, 5.897], [2.075, 4.165, 5.966], [2.128, 8.193, 5.995], [-2.108, 4.134, 5.938], [-2.064, 8.466, 5.947], [-2.603, 6.296, 7.278], [-5.578, 6.261, 7.459], [-2.203, 2.015, 7.501], [2.863, 6.119, 7.591], [-2.25, 10.641, 7.636], [-3.125, 8.519, 9.386], [-4.753, 4.847, 9.736], [0.202, 9.908, 9.679], [-0.769, 2.664, 9.728], [1.213, 6.78, 9.772], [-2.071, 5.849, 9.808], [-3.933, 12.025, 9.835], [-5.808, 7.817, 9.887], [-1.868, 10.899, 10.812], [0.24, 4.71, 10.917], [-7.008, 5.773, 10.943], [2.292, 8.882, 10.93], [-0.828, 7.873, 10.985], [-4.964, 9.952, 11.029], [-2.854, 3.624, 11.053], [-3.924, 6.861, 11.412], [-5.0, 4.66, 12.671], [1.27, 6.827, 12.654], [-0.796, 2.625, 12.662], [0.225, 9.911, 12.662], [-2.868, 8.956, 12.709], [-3.925, 12.02, 12.688], [-1.793, 5.738, 12.728], [-6.05, 7.876, 12.759], [-3.924, 6.809, 14.448], [-2.892, 3.677, 14.336], [0.226, 4.737, 14.305], [-7.049, 5.757, 14.331], [-1.848, 10.97, 14.319], [-0.796, 7.862, 14.339], [2.305, 8.89, 14.331], [-4.968, 9.958, 14.372], [-6.013, 7.866, 16.059], [-4.972, 4.726, 16.046], [-1.824, 5.776, 16.039], [-0.804, 2.651, 16.03], [-3.927, 12.02, 16.049], [-2.874, 8.919, 16.055], [0.243, 9.928, 16.024], [1.28, 6.83, 16.041], [0.247, 4.747, 17.713], [-7.039, 5.782, 17.737], [-3.916, 6.834, 17.692], [-2.862, 3.697, 17.685], [2.32, 8.89, 17.726], [-4.972, 9.964, 17.728], [-1.84, 10.989, 17.725], [-0.78, 7.867, 17.712], [-1.82, 5.785, 19.382], [-0.759, 2.644, 19.393], [-6.024, 7.86, 19.43], [-4.937, 4.763, 19.367], [0.238, 9.944, 19.405], [1.256, 6.821, 19.465], [-3.907, 12.036, 19.492], [-2.878, 8.949, 19.367]]}, "structure_relaxed_in_r2scan": {"lattice_angstrom": [[4.154, 8.308, 0.0], [-8.308, 4.154, 0.0], [3.182, -2.858, 36.004]], "species": ["Nb", "Nb", "Nb", "Nb", "Nb", "Nb", "Nb", "Nb", "As", "Nb", "Nb", "Nb", "Nb", "Nb", "Nb", "Nb", "As", "As", "As", "As", "As", "As", "In", "In", "In", "In", "In", "As", "As", "As", "As", "As", "Ga", "Ga", "Ga", "Ga", "Ga", "As", "As", "As", "As", "As", "In", "In", "In", "In", "In", "As", "As", "As", "As", "As", "Ga", "Ga", "Ga", "Ga", "Ga", "As", "As", "As", "As", "As", "In", "In", "In", "In", "In", "As", "As", "As", "As", "As", "Ga", "Ga", "Ga", "Ga", "Ga", "As", "As", "As", "As", "As", "In", "In", "In", "In", "In", "Nb", "Ga", "As", "As", "As", "Ga", "As", "As", "Nb", "Nb", "Nb", "Nb", "Nb", "Nb", "Nb", "Nb", "Nb", "Nb", "Nb", "Nb", "Nb", "Nb", "Nb", "Nb", "Nb", "Nb", "Nb", "Nb", "Nb", "Nb", "Nb", "Nb", "Nb", "Nb", "Nb", "Nb", "Nb", "Nb", "Nb", "Nb", "Nb", "Nb", "Nb", "Nb", "Nb", "Nb", "Nb", "Nb", "Nb", "Nb", "Nb", "Nb", "Nb", "Nb", "Nb", "Nb"], "cartesian_positions_angstrom": [[1.214, 5.625, -15.12], [-6.03, 6.538, -15.103], [0.108, 8.662, -14.972], [-4.046, 10.738, -14.975], [-5.067, 3.453, -14.942], [-2.989, 7.598, -14.893], [-0.905, 1.428, -14.926], [-1.928, 4.478, -14.905], [0.362, 3.568, -13.854], [2.111, 7.53, -13.4], [-7.165, 4.567, -13.317], [-0.931, 6.493, -13.312], [-4.096, 5.545, -13.317], [-3.084, 2.38, -13.202], [-2.032, 9.668, -13.133], [-5.372, 8.504, -13.109], [-4.174, 10.728, -12.236], [-0.985, 1.207, -12.173], [0.089, 8.522, -12.088], [-3.138, 7.605, -12.045], [-5.135, 3.537, -12.05], [-2.022, 4.491, -11.99], [-6.238, 6.58, -10.798], [2.015, 5.532, -10.486], [-2.079, 10.022, -10.167], [-2.087, 2.393, -10.047], [-2.202, 6.204, -9.893], [0.17, 2.16, -8.744], [0.109, 6.252, -8.698], [-4.272, 10.326, -8.701], [-4.452, 6.215, -8.642], [-0.033, 10.392, -8.541], [-4.217, 4.192, -7.227], [-4.178, 8.303, -7.276], [0.001, 0.007, -7.398], [0.022, 4.173, -7.288], [0.069, 8.29, -7.237], [-6.293, 4.149, -5.918], [2.072, 4.162, -5.894], [2.138, 8.311, -5.924], [-2.082, 4.162, -5.938], [-2.065, 8.296, -5.94], [-2.077, 10.385, -4.323], [-6.231, 6.231, -4.323], [2.077, 6.231, -4.323], [-2.077, 2.077, -4.323], [-2.077, 6.231, -4.323], [-4.154, 2.077, -2.726], [-4.154, 6.231, -2.726], [-4.154, 10.385, -2.726], [0.0, 2.077, -2.726], [0.0, 6.231, -2.726], [-4.154, 4.154, -1.363], [-4.154, 8.308, -1.363], [0.0, 0.0, -1.363], [0.0, 4.154, -1.363], [0.0, 8.308, -1.363], [-6.231, 4.154, 0.0], [2.077, 4.154, 0.0], [2.077, 8.308, 0.0], [-2.077, 4.154, 0.0], [-2.077, 8.308, 0.0], [-2.077, 10.385, 1.597], [-6.231, 6.231, 1.597], [2.077, 6.231, 1.597], [-2.077, 2.077, 1.597], [-2.077, 6.231, 1.597], [-4.154, 2.077, 3.195], [-4.154, 6.231, 3.195], [-4.154, 10.385, 3.195], [0.0, 2.077, 3.195], [0.0, 6.231, 3.195], [-4.154, 4.154, 4.557], [-4.154, 8.308, 4.557], [0.0, 0.0, 4.557], [0.0, 4.154, 4.557], [0.0, 8.308, 4.557], [-6.248, 4.242, 5.871], [2.068, 4.144, 5.969], [2.114, 8.19, 5.992], [-2.106, 4.156, 5.943], [-2.045, 8.444, 5.891], [-2.575, 6.338, 7.328], [-5.54, 6.222, 7.474], [-2.177, 2.021, 7.526], [2.902, 6.107, 7.599], [-2.33, 10.597, 7.529], [-3.098, 8.713, 9.487], [-4.722, 4.858, 9.712], [0.165, 9.951, 9.675], [-0.749, 2.722, 9.75], [1.229, 6.827, 9.796], [-2.026, 5.876, 9.83], [-3.88, 12.052, 9.874], [-5.746, 7.897, 9.881], [-1.844, 10.964, 10.951], [0.283, 4.753, 10.97], [-6.964, 5.827, 10.975], [2.332, 8.928, 10.988], [-0.804, 7.9, 11.077], [-4.946, 10.015, 11.137], [-2.836, 3.665, 11.113], [-3.895, 6.911, 11.406], [-4.967, 4.742, 12.708], [1.29, 6.868, 12.698], [-0.771, 2.686, 12.689], [0.252, 9.957, 12.691], [-2.855, 8.977, 12.783], [-3.898, 12.072, 12.723], [-1.796, 5.795, 12.764], [-6.004, 7.901, 12.783], [-3.918, 6.851, 14.433], [-2.88, 3.726, 14.347], [0.233, 4.781, 14.345], [-7.036, 5.8, 14.361], [-1.83, 11.007, 14.371], [-0.779, 7.907, 14.369], [2.312, 8.931, 14.345], [-4.956, 9.986, 14.417], [-6.014, 7.907, 16.072], [-4.968, 4.769, 16.05], [-1.823, 5.812, 16.06], [-0.806, 2.696, 16.014], [-3.916, 12.052, 16.06], [-2.867, 8.939, 16.065], [0.249, 9.96, 16.044], [1.282, 6.863, 16.039], [0.242, 4.774, 17.706], [-7.058, 5.82, 17.708], [-3.917, 6.865, 17.676], [-2.86, 3.715, 17.669], [2.322, 8.922, 17.726], [-4.968, 9.994, 17.732], [-1.844, 11.014, 17.706], [-0.78, 7.888, 17.715], [-1.802, 5.802, 19.356], [-0.786, 2.684, 19.347], [-6.024, 7.902, 19.379], [-4.957, 4.786, 19.341], [0.246, 9.964, 19.359], [1.256, 6.841, 19.431], [-3.929, 12.058, 19.44], [-2.878, 8.956, 19.316]]}}, {"contact_face": "(110)", "contact_strains_percent": [2.7, -3.2], "area_angstrom2": 69.0, "formula": "As36Ga16In16Nb48", "electron_barrier_eV": -0.08, "hole_barrier_eV": 0.6, "interface_energy_J_per_m2": 0.1, "rough_electron_barriers_at_the_semiconductors_upper_and_lower_faces_from_the_field_in_its_middle_eV": [-0.36, 0.21], "k_mesh": [4, 4, 1], "largest_force_eV_per_angstrom": 0.073, "relaxation_settled": true, "thickest_mixed_layer_angstrom": 2.5, "contact_atoms": 48, "contact_atoms_over_3.6_angstrom_from_the_semiconductors": 19, "structure_from_the_learned_potential": {"lattice_angstrom": [[8.308, 0.0, 0.0], [0.0, 8.308, 0.0], [-2.551, 2.341, 37.351]], "species": ["Nb", "Nb", "Nb", "Nb", "Nb", "Nb", "Nb", "Nb", "Nb", "As", "As", "Nb", "As", "Nb", "As", "Nb", "Nb", "Nb", "In", "In", "In", "In", "As", "As", "As", "As", "Ga", "Ga", "Ga", "Ga", "As", "As", "As", "As", "In", "In", "In", "In", "As", "As", "As", "As", "Ga", "Ga", "Ga", "Ga", "As", "As", "As", "As", "In", "In", "In", "In", "As", "As", "As", "As", "Ga", "Ga", "Ga", "Ga", "As", "As", "As", "As", "In", "In", "In", "In", "As", "As", "As", "As", "Ga", "Ga", "Ga", "Nb", "Ga", "As", "Nb", "Nb", "Nb", "Nb", "Nb", "As", "Nb", "As", "As", "Nb", "Nb", "Nb", "Nb", "Nb", "Nb", "Nb", "Nb", "Nb", "Nb", "Nb", "Nb", "Nb", "Nb", "Nb", "Nb", "Nb", "Nb", "Nb", "Nb", "Nb", "Nb", "Nb", "Nb", "Nb", "Nb", "Nb"], "cartesian_positions_angstrom": [[5.84, 3.549, -15.179], [0.394, 4.603, -15.097], [8.641, 1.812, -14.882], [3.051, 0.015, -15.285], [0.272, 7.368, -15.138], [5.822, 0.84, -14.993], [3.057, 2.764, -15.113], [5.935, 6.318, -14.904], [3.153, 5.608, -14.953], [4.352, 4.156, -13.054], [4.383, 7.489, -13.108], [6.974, 3.12, -12.839], [7.815, 5.806, -12.798], [1.67, 7.398, -12.874], [0.931, 1.536, -12.272], [1.689, 4.091, -12.684], [6.953, 0.075, -12.649], [3.686, 1.653, -12.769], [6.148, 1.684, -10.322], [2.126, 5.885, -10.338], [6.407, 6.87, -10.169], [1.947, 2.861, -9.978], [4.103, 2.043, -8.698], [4.237, 6.21, -8.769], [8.17, 2.105, -8.595], [0.108, 6.231, -8.616], [0.035, 0.008, -7.264], [8.264, 4.18, -7.236], [4.128, -0.052, -7.321], [4.21, 4.162, -7.331], [6.222, 8.305, -5.937], [6.212, 4.16, -5.89], [2.096, -0.002, -5.909], [2.103, 4.152, -5.947], [6.231, 6.231, -4.323], [6.231, 2.077, -4.323], [2.077, 6.231, -4.323], [2.077, 2.077, -4.323], [0.0, 6.231, -2.726], [8.308, 2.077, -2.726], [4.154, 6.231, -2.726], [4.154, 2.077, -2.726], [0.0, 0.0, -1.363], [8.308, 4.154, -1.363], [4.154, 0.0, -1.363], [4.154, 4.154, -1.363], [6.231, 8.308, 0.0], [6.231, 4.154, 0.0], [2.077, 0.0, 0.0], [2.077, 4.154, 0.0], [6.231, 6.231, 1.597], [6.231, 2.077, 1.597], [2.077, 6.231, 1.597], [2.077, 2.077, 1.597], [0.0, 6.231, 3.195], [8.308, 2.077, 3.195], [4.154, 6.231, 3.195], [4.154, 2.077, 3.195], [0.0, 0.0, 4.557], [8.308, 4.154, 4.557], [4.154, 0.0, 4.557], [4.154, 4.154, 4.557], [6.243, 8.338, 5.896], [6.258, 4.112, 5.929], [2.054, -0.03, 5.986], [2.052, 4.195, 5.976], [6.311, 6.244, 7.391], [1.918, 2.091, 7.521], [6.177, 2.048, 7.543], [2.003, 6.232, 7.64], [4.25, 6.145, 8.972], [8.196, 6.287, 9.188], [4.029, 2.049, 9.148], [0.028, 1.982, 9.486], [7.585, 4.251, 10.462], [4.556, 4.289, 10.508], [4.638, 7.886, 10.597], [6.01, 1.898, 10.688], [7.502, 7.918, 10.977], [1.908, 4.213, 11.115], [0.49, 2.248, 12.418], [3.374, 6.042, 12.736], [6.126, 4.138, 12.726], [3.621, 0.533, 12.853], [0.396, 5.336, 12.879], [1.2, 7.964, 12.818], [3.419, 3.201, 12.892], [6.062, 6.654, 13.172], [6.153, 1.593, 13.235], [7.666, 0.29, 14.982], [7.552, 3.132, 15.054], [1.99, 1.351, 15.053], [1.947, 4.137, 15.101], [4.708, 5.062, 15.164], [2.071, 6.88, 15.147], [4.815, 7.849, 15.163], [4.713, 2.334, 15.295], [7.507, 5.834, 15.297], [6.169, 1.316, 17.499], [3.367, 0.419, 17.554], [0.638, 7.776, 17.479], [6.144, 4.07, 17.534], [3.33, 3.184, 17.575], [0.6, 2.203, 17.425], [6.163, 6.886, 17.511], [3.411, 5.952, 17.553], [0.654, 4.985, 17.546], [4.72, 2.233, 19.95], [1.999, 1.302, 19.901], [7.532, 0.416, 19.862], [4.794, 4.996, 19.908], [1.986, 4.066, 19.886], [7.445, 3.201, 19.826], [4.773, 7.773, 19.925], [1.996, 6.899, 19.931], [7.537, 5.97, 19.895]]}, "structure_relaxed_in_r2scan": {"lattice_angstrom": [[8.308, 0.0, 0.0], [0.0, 8.308, 0.0], [-2.565, 2.299, 37.313]], "species": ["Nb", "Nb", "Nb", "Nb", "Nb", "Nb", "Nb", "Nb", "Nb", "As", "As", "Nb", "As", "Nb", "As", "Nb", "Nb", "Nb", "In", "In", "In", "In", "As", "As", "As", "As", "Ga", "Ga", "Ga", "Ga", "As", "As", "As", "As", "In", "In", "In", "In", "As", "As", "As", "As", "Ga", "Ga", "Ga", "Ga", "As", "As", "As", "As", "In", "In", "In", "In", "As", "As", "As", "As", "Ga", "Ga", "Ga", "Ga", "As", "As", "As", "As", "In", "In", "In", "In", "As", "As", "As", "As", "Ga", "Ga", "Ga", "Nb", "Ga", "As", "Nb", "Nb", "Nb", "Nb", "Nb", "As", "Nb", "As", "As", "Nb", "Nb", "Nb", "Nb", "Nb", "Nb", "Nb", "Nb", "Nb", "Nb", "Nb", "Nb", "Nb", "Nb", "Nb", "Nb", "Nb", "Nb", "Nb", "Nb", "Nb", "Nb", "Nb", "Nb", "Nb", "Nb", "Nb"], "cartesian_positions_angstrom": [[5.859, 3.621, -15.166], [0.414, 4.628, -15.122], [8.676, 1.883, -14.939], [3.093, 0.075, -15.261], [0.297, 7.393, -15.162], [5.873, 0.89, -15.019], [3.079, 2.816, -15.18], [5.952, 6.411, -15.006], [3.206, 5.609, -14.949], [4.329, 4.062, -13.018], [4.424, 7.496, -13.129], [6.993, 3.051, -12.848], [7.806, 5.792, -12.856], [1.662, 7.387, -12.908], [0.869, 1.485, -12.263], [1.676, 4.03, -12.685], [6.952, 0.06, -12.652], [3.48, 1.583, -12.78], [6.156, 1.703, -10.324], [2.118, 5.898, -10.384], [6.368, 6.862, -10.176], [2.008, 2.862, -10.019], [4.131, 2.043, -8.672], [4.205, 6.195, -8.753], [8.213, 2.107, -8.618], [0.095, 6.213, -8.641], [0.026, -0.007, -7.294], [8.268, 4.164, -7.251], [4.118, -0.066, -7.321], [4.214, 4.154, -7.317], [6.22, 8.304, -5.941], [6.223, 4.161, -5.881], [2.081, -0.003, -5.908], [2.099, 4.152, -5.94], [6.231, 6.231, -4.323], [6.231, 2.077, -4.323], [2.077, 6.231, -4.323], [2.077, 2.077, -4.323], [0.0, 6.231, -2.726], [8.308, 2.077, -2.726], [4.154, 6.231, -2.726], [4.154, 2.077, -2.726], [0.0, 0.0, -1.363], [8.308, 4.154, -1.363], [4.154, 0.0, -1.363], [4.154, 4.154, -1.363], [6.231, 8.308, 0.0], [6.231, 4.154, 0.0], [2.077, 0.0, 0.0], [2.077, 4.154, 0.0], [6.231, 6.231, 1.597], [6.231, 2.077, 1.597], [2.077, 6.231, 1.597], [2.077, 2.077, 1.597], [0.0, 6.231, 3.195], [8.308, 2.077, 3.195], [4.154, 6.231, 3.195], [4.154, 2.077, 3.195], [0.0, 0.0, 4.557], [8.308, 4.154, 4.557], [4.154, 0.0, 4.557], [4.154, 4.154, 4.557], [6.237, 8.362, 5.885], [6.251, 4.161, 5.908], [2.054, -0.033, 5.971], [2.049, 4.166, 5.962], [6.281, 6.284, 7.42], [1.929, 2.068, 7.546], [6.237, 2.098, 7.517], [1.953, 6.21, 7.622], [4.196, 6.152, 8.977], [8.163, 6.334, 9.206], [4.108, 2.098, 9.05], [-0.06, 2.074, 9.39], [7.574, 4.281, 10.45], [4.575, 4.27, 10.503], [4.426, 7.986, 10.529], [5.997, 1.87, 10.822], [7.467, 7.921, 11.084], [1.902, 4.24, 11.124], [0.509, 2.32, 12.507], [3.418, 5.956, 12.765], [6.128, 4.045, 12.74], [3.763, 0.445, 12.945], [0.369, 5.357, 12.898], [1.251, 8.02, 12.864], [3.41, 3.152, 12.889], [6.032, 6.593, 13.216], [6.247, 1.507, 13.3], [7.708, 0.279, 15.047], [7.595, 3.096, 15.096], [2.026, 1.321, 15.11], [1.977, 4.103, 15.12], [4.722, 5.01, 15.207], [2.067, 6.838, 15.162], [4.837, 7.785, 15.252], [4.764, 2.297, 15.288], [7.526, 5.8, 15.327], [6.203, 1.299, 17.548], [3.382, 0.359, 17.561], [0.664, 7.756, 17.486], [6.167, 4.046, 17.558], [3.372, 3.143, 17.566], [0.656, 2.223, 17.488], [6.204, 6.866, 17.562], [3.419, 5.902, 17.593], [0.682, 4.973, 17.53], [4.769, 2.26, 19.888], [2.018, 1.292, 19.826], [7.579, 0.403, 19.844], [4.809, 5.007, 19.899], [2.006, 4.044, 19.84], [7.486, 3.186, 19.825], [4.814, 7.783, 19.885], [2.038, 6.879, 19.89], [7.564, 5.952, 19.838]]}}, {"contact_face": "(211)", "contact_strains_percent": [2.7, -5.7], "area_angstrom2": 51.8, "formula": "As25Ga11In12Nb35", "electron_barrier_eV": 0.06, "hole_barrier_eV": 0.46, "interface_energy_J_per_m2": 0.26, "rough_electron_barriers_at_the_semiconductors_upper_and_lower_faces_from_the_field_in_its_middle_eV": [-0.11, 0.23], "depth_of_the_deepest_atom_whose_bonding_differs_from_the_bulks_angstrom": 4.5, "k_mesh": [6, 4, 1], "largest_force_eV_per_angstrom": 0.098, "relaxation_settled": true, "thickest_mixed_layer_angstrom": 2.4, "contact_atoms": 35, "contact_atoms_over_3.6_angstrom_from_the_semiconductors": 14, "structure_from_the_learned_potential": {"lattice_angstrom": [[4.154, 4.154, 0.0], [-8.308, 4.154, 0.0], [2.801, 0.469, 35.262]], "species": ["Nb", "Nb", "Nb", "Nb", "Nb", "Nb", "Nb", "Nb", "As", "As", "Nb", "Nb", "As", "As", "In", "In", "In", "As", "As", "As", "Ga", "Ga", "Ga", "As", "As", "As", "In", "In", "In", "As", "As", "As", "Ga", "Ga", "Ga", "As", "As", "As", "In", "In", "In", "As", "As", "As", "Ga", "Ga", "Ga", "As", "As", "As", "In", "In", "In", "As", "Nb", "Nb", "As", "Ga", "As", "Nb", "Nb", "Nb", "Ga", "Nb", "Nb", "Nb", "Nb", "Nb", "Nb", "Nb", "Nb", "Nb", "Nb", "Nb", "Nb", "Nb", "Nb", "Nb", "Nb", "Nb", "Nb", "Nb", "Nb"], "cartesian_positions_angstrom": [[-1.87, 4.564, -15.918], [-7.082, 5.629, -15.835], [-4.026, 2.464, -15.795], [-5.032, 7.676, -15.73], [-4.786, 4.692, -14.43], [-1.912, 1.639, -14.323], [0.269, 3.632, -14.261], [-2.774, 6.76, -14.33], [-7.943, 4.912, -13.481], [-2.357, 4.147, -13.377], [-5.626, 6.919, -13.089], [-0.541, 6.123, -12.908], [1.391, 4.709, -11.951], [-5.614, 4.176, -12.004], [-2.009, 5.646, -10.313], [-2.232, 2.646, -10.146], [-6.238, 6.356, -10.25], [-4.1, 6.22, -8.727], [-0.043, 2.082, -8.726], [-0.09, 6.242, -8.552], [-4.195, 4.185, -7.255], [0.027, -0.007, -7.342], [0.035, 4.142, -7.266], [-6.256, 4.17, -5.911], [2.118, 4.141, -5.933], [-2.077, 4.15, -5.925], [-2.077, 6.231, -4.323], [2.077, 2.077, -4.323], [-2.077, 2.077, -4.323], [0.0, 6.231, -2.726], [-4.154, 6.231, -2.726], [0.0, 2.077, -2.726], [-4.154, 4.154, -1.363], [0.0, 0.0, -1.363], [0.0, 4.154, -1.363], [-6.231, 4.154, 0.0], [2.077, 4.154, 0.0], [-2.077, 4.154, 0.0], [-2.077, 6.231, 1.597], [2.077, 2.077, 1.597], [-2.077, 2.077, 1.597], [0.0, 6.231, 3.195], [-4.154, 6.231, 3.195], [0.0, 2.077, 3.195], [-4.154, 4.154, 4.557], [0.0, 0.0, 4.557], [0.0, 4.154, 4.557], [-6.122, 4.233, 5.98], [1.982, 4.219, 5.95], [-2.072, 3.945, 5.962], [1.095, 2.188, 7.332], [-1.911, 6.128, 7.28], [-1.886, 1.978, 7.846], [-4.215, 6.791, 8.427], [-5.599, 4.53, 8.946], [-0.02, 0.733, 9.74], [1.741, 2.933, 10.136], [-1.15, 6.04, 9.948], [-3.186, 3.863, 10.017], [1.234, 5.341, 11.008], [-0.861, 3.219, 10.999], [-4.248, 6.108, 11.043], [-6.429, 3.975, 11.503], [3.318, 4.297, 12.478], [-1.912, 5.334, 12.456], [-3.984, 3.259, 12.501], [1.189, 2.236, 12.606], [-1.728, 2.378, 13.817], [0.319, 4.492, 13.824], [-4.916, 5.426, 13.889], [-2.866, 7.479, 14.015], [-0.577, 6.638, 15.276], [0.436, 1.471, 15.316], [-2.672, 4.567, 15.263], [2.519, 3.534, 15.274], [-5.646, 4.722, 16.725], [-0.427, 3.698, 16.654], [-3.572, 6.79, 16.71], [-2.499, 1.621, 16.642], [1.764, 2.786, 18.11], [-1.323, 5.924, 18.05], [-0.305, 0.717, 18.137], [-3.397, 3.832, 18.092]]}, "structure_relaxed_in_r2scan": {"lattice_angstrom": [[4.154, 4.154, 0.0], [-8.308, 4.154, 0.0], [2.764, 0.281, 35.225]], "species": ["Nb", "Nb", "Nb", "Nb", "Nb", "Nb", "Nb", "Nb", "As", "As", "Nb", "Nb", "As", "As", "In", "In", "In", "As", "As", "As", "Ga", "Ga", "Ga", "As", "As", "As", "In", "In", "In", "As", "As", "As", "Ga", "Ga", "Ga", "As", "As", "As", "In", "In", "In", "As", "As", "As", "Ga", "Ga", "Ga", "As", "As", "As", "In", "In", "In", "As", "Nb", "Nb", "As", "Ga", "As", "Nb", "Nb", "Nb", "Ga", "Nb", "Nb", "Nb", "Nb", "Nb", "Nb", "Nb", "Nb", "Nb", "Nb", "Nb", "Nb", "Nb", "Nb", "Nb", "Nb", "Nb", "Nb", "Nb", "Nb"], "cartesian_positions_angstrom": [[-1.853, 4.684, -15.856], [-7.078, 5.739, -15.828], [-3.983, 2.583, -15.736], [-4.993, 7.783, -15.732], [-4.8, 4.811, -14.434], [-1.892, 1.67, -14.312], [0.287, 3.714, -14.273], [-2.775, 6.84, -14.34], [-7.901, 4.978, -13.449], [-2.391, 4.157, -13.342], [-5.666, 6.94, -13.064], [-0.537, 6.188, -12.927], [1.33, 4.693, -11.938], [-5.716, 4.253, -12.03], [-1.956, 5.523, -10.348], [-2.237, 2.631, -10.118], [-6.231, 6.416, -10.185], [-4.046, 6.2, -8.736], [-0.046, 2.042, -8.682], [-0.091, 6.191, -8.543], [-4.206, 4.149, -7.277], [0.035, -0.046, -7.332], [0.023, 4.111, -7.244], [-6.253, 4.162, -5.905], [2.119, 4.138, -5.927], [-2.092, 4.143, -5.919], [-2.077, 6.231, -4.323], [2.077, 2.077, -4.323], [-2.077, 2.077, -4.323], [0.0, 6.231, -2.726], [-4.154, 6.231, -2.726], [0.0, 2.077, -2.726], [-4.154, 4.154, -1.363], [0.0, 0.0, -1.363], [0.0, 4.154, -1.363], [-6.231, 4.154, 0.0], [2.077, 4.154, 0.0], [-2.077, 4.154, 0.0], [-2.077, 6.231, 1.597], [2.077, 2.077, 1.597], [-2.077, 2.077, 1.597], [0.0, 6.231, 3.195], [-4.154, 6.231, 3.195], [0.0, 2.077, 3.195], [-4.154, 4.154, 4.557], [0.0, 0.0, 4.557], [0.0, 4.154, 4.557], [-6.14, 4.216, 5.946], [1.994, 4.245, 5.924], [-2.062, 3.985, 5.97], [1.184, 2.188, 7.306], [-1.963, 6.166, 7.356], [-1.839, 1.998, 7.848], [-4.294, 6.872, 8.44], [-5.563, 4.658, 9.078], [-0.048, 0.807, 9.786], [1.732, 2.935, 10.245], [-1.115, 6.031, 9.942], [-3.107, 3.99, 10.026], [1.229, 5.37, 11.024], [-0.863, 3.185, 11.06], [-4.266, 6.157, 11.125], [-6.463, 3.992, 11.507], [3.262, 4.302, 12.554], [-1.944, 5.346, 12.48], [-4.012, 3.28, 12.472], [1.166, 2.218, 12.682], [-1.791, 2.359, 13.879], [0.26, 4.503, 13.895], [-4.923, 5.442, 13.959], [-2.899, 7.494, 14.023], [-0.591, 6.632, 15.289], [0.399, 1.47, 15.351], [-2.689, 4.569, 15.291], [2.479, 3.525, 15.326], [-5.638, 4.695, 16.72], [-0.456, 3.662, 16.7], [-3.562, 6.758, 16.722], [-2.521, 1.593, 16.662], [1.769, 2.747, 18.092], [-1.311, 5.876, 18.064], [-0.294, 0.68, 18.1], [-3.366, 3.769, 18.114]]}}], "notes_on_the_results": {"notes": ["in cells 1 and 2 the two interfaces together are rich in the semiconductor's anions, as the search could choose among a face's endings and add atoms; a real contact with fewer to draw on could have another barrier", "at electron barriers under 0.17 eV the Fermi level is inside r²SCAN's own conduction band, whose electrons may hold the barrier up", "in 2 of its 3 cells the two crystals have mixed, so the interface isn't abrupt: the barrier there is that of the mixed layer found, and not of the contact's own crystal and face, and the interface energy includes the heat of that reaction, as far as this thin cell and short search let it go", "the search could add or remove atoms at the chemical potentials given, as if from a reservoir, and the interface energy includes what that gained; had the two crystals been their only source, with pure elements left over or the alloy's proportions shifted, the same cells would give 0.27 J/m², or less if those elements reacted in turn", "along (001) this ordered alloy is a stack of pure planes, and the search tried only three of each face's four endings, so which parent compound's layer meets the contact, and a surplus of up to a plane, may come from that limit or from only a slight preference", "the calculated gap is 0.2 to 0.4 eV narrower than the measured one"]}, "run_times": ["structure search with the learned potential PET-MAD, 4 runs (83 to 147 atoms): 260 to 647 s each on 16 vCPUs (Intel Xeon).", "r²SCAN relaxation in our DFT code, 3 runs (83 to 143 atoms): 92 to 341 s each on 16 vCPUs (AMD EPYC).", "r²SCAN single point in our DFT code (143 atoms): 696 s on 60 vCPUs (AMD EPYC).", "r²SCAN single point in our DFT code, 2 runs (83 to 116 atoms): 133 to 239 s each on 16 vCPUs (AMD EPYC, Intel Xeon)."]}